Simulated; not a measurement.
{"formula": "BaCaAgZn", "space_group": "Amm2", "property": "electric field gradients and quadrupole couplings", "method": {"name": "r²SCAN", "program": "dft", "known_error": "In our tests on 74 crystals, none a known magnet or with a U, 83 quadrupole couplings lay typically 10% from the measured ones, but small ones can be far off, and in four salts with nearly degenerate d orbitals Fe's Mössbauer splittings were mostly 1.6 to 3 times too large."}, "notes": ["The gradients are for atoms at rest. Vzz is the tensor's principal value of largest size. A coupling is the size of eQVzz/h, for the isotope's tabulated quadrupole moment Q (Stone, IAEA, INDC(NDS)-0833, 2021).", "The gradients are those of the magnetic state, whose order, uneven filling of the orbitals or slight distortion can give a site a gradient or an asymmetry that the structure's symmetry forbids. Where it makes a site's atoms differ, the largest is given. An NQR line leaves out the hyperfine field of that order, which would split it."], "caution": "Some of these results are doubtful; see the notes after them.", "structure": {"cell": {"a": 4.562, "b": 4.506, "c": 12.415}, "sites": [["Ba", "2a", 0, 0, 0], ["Ca", "2b", 0.5, 0, 0.2802], ["Ag", "2a", 0, 0, 0.7174], ["Zn", "2b", 0.5, 0, 0.6032]], "relaxed_in": "r²SCAN", "starting_structure": "a calculated one from the Alexandria database"}, "values": {"sites": {"Ba": {"Vzz_1e21_V_per_m2": -1.75, "asymmetry": 0.47, "isotope": "137Ba", "quadrupole_coupling_size_MHz": 9.98, "highest_NQR_line_MHz": 5.17}, "Ca": {"Vzz_1e21_V_per_m2": 1.37, "asymmetry": 0.72, "isotope": "43Ca", "quadrupole_coupling_size_MHz": 1.35, "highest_NQR_line_MHz": 0.274}, "Ag": {"Vzz_1e21_V_per_m2": -6.56, "asymmetry": 0.07}, "Zn": {"Vzz_1e21_V_per_m2": 3.5, "asymmetry": 0.15, "Vzz_axis": "along b", "isotope": "67Zn", "quadrupole_coupling_size_MHz": 10.3, "highest_NQR_line_MHz": 3.09}}}, "ground_state": {"method": "r²SCAN", "program": "dft", "energy_above_hull_meV_per_atom": 49, "magnetic_order": "ferromagnetic", "kind_of_order_is_decided_in_this_method": false}, "notes_on_the_results": {"notes": ["At Ba, Ca and Ag, a coarser mesh of k-points may change the gradient by up to a quarter, or by 0.04 × 10²¹ V/m² where it is small.", "The remaining notes are on the crystal's structure and ground state.", "The magnetic order is undecided, since no order with opposed spins was tried. DFT often gives a metal weak moments that the real one lacks, so this one's may not be real."]}, "run_times": {"this_property": ["r²SCAN single point with electric field gradients, 2 runs (4 atoms, spin-polarised): 2.3 min (3,234 k-points) and 4.0 min (7,776 k-points) on 16 vCPUs (AMD EPYC)."]}}